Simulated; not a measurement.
{"formula": "KCuTeSe3", "space_group": "P2_1/m", "property": "Bader charges", "method": {"name": "r²SCAN+rVV10, with Bader's analysis of the density", "program": "our DFT code", "known_error": "In our tests on over 100 crystals, our DFT code's and VASP's mean charges of an element differed by 0.01 e in the median, and by about 0.3 e at most, in perchlorates, where our DFT code's match a calculation with all the electrons."}, "notes": ["Sites are numbered by element in the order of the structure's list, and are given only where an element's atoms differ by 0.05 e or more.", "A Bader charge is not an oxidation state: in a salt it's usually smaller, and in an alloy it also counts how the atoms share the space.", "Our own script averages the atoms' charges, and gives any maximum of the density on a bond between two like atoms of a non-metal or metalloid to those atoms.", "Electrons between the atoms, as in an electride, count as an atom's unless the density has a maximum there.", "The values leave out spin–orbit coupling.", "The remaining notes are on the crystal's structure and ground state.", "r²SCAN+rVV10 puts Cu's and Ag's filled d levels too high, so such a compound's gap is typically 0.6 to 1.1 eV too narrow, and can close."], "structure": {"cell": {"a": 9.023, "b": 4.042, "c": 9.156, "beta": 107.26}, "sites": [["K", "2e", 0.1973, 0.25, 0.2473], ["Cu", "2e", 0.069, 0.25, 0.5759], ["Te", "2e", 0.6721, 0.25, 0.1588], ["Se", "2e", 0.1183, 0.25, 0.8626], ["Se", "2e", 0.5372, 0.25, 0.822], ["Se", "2e", 0.7879, 0.25, 0.4672]], "relaxed_in": "r²SCAN+rVV10", "starting_structure": "a calculated one from the Alexandria database"}, "values": {"mean_charges_e": {"K": 0.81, "Cu": 0.35, "Te": 0.94, "Se": -0.7}, "charges_of_unlike_sites_e": {"Se1": -0.74, "Se2": -0.65, "Se3": -0.7}, "mean_basin_volumes_Å3": {"K": 21.2, "Cu": 13.8, "Te": 22.1, "Se": 33.3}}, "ground_state": {"method": "r²SCAN+rVV10", "program": "our DFT code", "energy_above_hull_meV_per_atom": 46, "magnetic_order": "none"}, "run_times": {"this_property": ["Our DFT code, r²SCAN+rVV10 single point with Bader charges (12 atoms, 300 k-points): 36 s on 16 vCPUs (Intel Xeon)."]}}